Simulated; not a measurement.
{"formula": "ScCo4Pd", "space_group": "F-43m", "property": "magnetic ground state among collinear orders", "method": {"name": "r²SCAN", "program": "dft", "known_error": "On metals of V to Ni other than oxides and halides in our tests, it told rightly whether a magnet has a net moment or is an antiferromagnet in 82 of 96, made strong magnets' net moments 14% too large on average, and gave moments to 13 of 22 that have no magnetic order. Its competing phases and elements may have used any of our builds. Put on one zero, their energies agreed within 0.13 meV per atom in nine of ten, but about one magnetic run in fifty ended in another state."}, "notes": ["The moments are spins alone, and a site's is that within a sphere whose radius is about 0.4 of its atom's shortest bond.", "Moments that are too large can reverse the polarisation's sign, as they do in iron.", "r²SCAN puts the magnetic metals Cr, Fe and Co too low in energy beside many of their compounds, so one that has been made can seem unstable, most of all where that element is among its competing phases.", "In our tests r²SCAN made most magnetic metals' net moments too large, a few by over half. A weak moment can be several times too large, and even a large one may not be real."], "caution": "Some of these results are doubtful; see the notes after them.", "values": {"magnetic_order": "ferromagnetic", "kind_of_order_is_decided_in_this_method": true, "net_moment_μB_per_formula_unit": 6.7, "magnetisation_T": 1.0, "site_moments_μB": {"Sc": -0.36, "Co": 1.91, "Pd": 0.2}, "spin_polarisation_at_fermi_level_percent": -75, "list_of_orders": [{"order": "parallel spins", "energy_meV_per_magnetic_atom": 0}, {"order": "spins opposed in none of the Co–Co pairs at 2.39 Å and half at 2.41 Å", "energy_meV_per_magnetic_atom": 145}, {"order": "spins opposed in none of the Co–Co pairs at 2.39 Å and 2/3 at 2.41 Å", "energy_meV_per_magnetic_atom": 155}, {"order": "spins opposed in half of the Co–Co pairs at 2.39 Å and none at 2.41 Å", "energy_meV_per_magnetic_atom": 180}]}, "structure": {"cell": {"a": 6.786}, "sites": [["Sc", "4a", 0, 0, 0], ["Co", "16e", 0.6256, 0.6256, 0.6256], ["Pd", "4c", 0.25, 0.25, 0.25]], "relaxed_in": "r²SCAN", "starting_structure": "a calculated one from the Alexandria database"}, "ground_state": {"method": "r²SCAN", "program": "dft", "energy_above_hull_meV_per_atom": 90}, "notes_on_the_results": {"notes": ["By their coarse meshes of k-points, the list's energies can be several meV off.", "The polarisation is averaged over about 0.1 eV, and is negative since it favours the minority spin.", "The opposed moments on Sc are too small to count in the order's name, and over 0.5 μB they would make it ferrimagnetic.", "This is the lowest state found from nine collinear starts. The list's distances and energies, per Co, are from rougher runs with fewer k-points, on the structure relaxed from parallel spins. With the two compared states relaxed and with the full k-points, the best other state lies 133 meV per Co higher. The list leaves out further states, from +229 up."]}}